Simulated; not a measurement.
{"film": "amorphous In–Ga–Zn oxide (In:Ga:Zn = 4:1:1)", "defect": "one added H", "method": "Plane-wave PAW DFT in VASP 6.6.1, with the potentials In_d, Ga_d_GW, Zn, O and H, at 450 eV, in a periodic amorphous cell of about 72 metal atoms, made self-consistent at the one k-point (¼, ¼, ¼). Each run begins with a rough one in PBEsol, which in a charged cell gives a BRMIX warning, as it starts from neutral atoms. Every run is a single point at a structure that r²SCAN relaxed in our DFT code, in a cell that a learned potential had quenched. A defect's structure is a minimum from a search about one site. It needn't be the lowest there, nor its charge the stable one. The cell has one defect for about 100 O, and a uniform background cancels any charge. Its O are matched to the perfect film's by the least movement, which also names any vacant site, and a distance from the defect is from the nearest of that site and its H. r²SCAN and LAK are meta-GGAs, and HSE06 is a screened hybrid. A quadrupole coupling, as NMR sees it, is C_Q = eQV_zz/h, where V_zz is the largest principal value in size of the electric field gradient at the nucleus, with the atoms at rest and no spin. η is that tensor's asymmetry, from 0 to 1, and near 1 the sign of C_Q means little. Q is 2.85783 for ²H, −25.58 for ¹⁷O, 772 for ¹¹⁵In, 107 for ⁷¹Ga and 122 for ⁶⁷Zn, in mb (Pyykkö, Mol. Phys. 116, 1328, 2018), the last good to 8%. The cores are frozen, so their polarisation is left out. The atoms described are any H, any hydroxyl's O, the nearest metal to any H on metal and, where electrons are trapped, the nearby metal or pair of metals whose spheres gain most s electrons in r²SCAN. Beside an H, those must also match the metals that hold the electrons in our DFT code. If that leaves no O or no metal, the most changed one is added, which is that within 4 Å whose 1s level the defect moves most, up or down. In, Ga and Zn count as bonded to O within 2.65, 2.35 and 2.5 Å, and to H within 2.45, 2.2 and 2.25, and H to O within 1.3.", "film's_making": "The film is modelled by 7 cubic, periodic and stoichiometric cells of 174 atoms, with no surface and no hydrogen of their own. A learned potential cooled each from a melt, at 10 K/ps from 1,900 to 700 K, at no pressure. 1 more of this film's cells was dropped for beginning to crystallise. r²SCAN relaxed the cells to zero pressure, though a cube keeps a shear stress of about 1 GPa, and aged them: it put a vacancy (neutral, and +2) or a proton at each O, or a hydride beside each metal atom, relaxed, undid that and relaxed again, and kept any form that was over 0.04 eV lower with no O–O or metal–metal bond. A wider search can still find lower ones. A sputtered or ALD film isn't made so, and its structure may differ.", "known_errors": "Against PySCF's r²SCAN with all electrons in 11 small molecules, the gradients at In, Ga and Zn were on average 10 to 12% too small with the usual potentials, and 2 to 4% with semicore ones, which free the next s and p shells. With either they were about 4% too small at O, and 3% too large at H. In four cells of amorphous InGaZnO₄, semicore potentials raised In's by 10%, Ga's by 9% and Zn's by 4%. No value here is corrected for that. In five defects' cells with the usual potentials, a cutoff of 600 eV or four k-points moved an element's in r²SCAN by under 1% on average. No larger cell was tried, and no second code has repeated a film.", "lab_check": "Against seven measured couplings of Zn, Ga and O in crystalline oxides and hydroxides, r²SCAN's median miss was 20%, which misses our bar of 15%, LAK's 20% and HSE06's 18%. r²SCAN's were 20 to 26% too small at three Ga, 43% at the one Zn, and up to 17% too large at three O. With semicore potentials, which we tried afterwards, its median miss was 18%. We found none at In or H, or in a film.", "series": "Quadrupole couplings: added H atoms in amorphous In–Ga–Zn oxide (In:Ga:Zn = 4:1:1)", "cell": {"name": "cell 5, site 157", "atoms_with_no_defect": "In48 Ga12 Zn12 O102", "side_Å": 13.17, "film's_density_g/cm³": 6.37}, "charge": "−1", "hydrogen_is": "H on metal", "atoms_within_4_Å_of_the_defect_or_described_below,_by_their_numbers_in_this_cell,_xyz_in_Å": "H 174: 0.00 0.00 0.00; In 5: 1.27 -1.24 0.51; In 19: -1.15 1.22 1.25; O 117: 0.61 1.29 2.28; O 104: 0.04 -2.72 -0.44; O 110: -2.77 0.57 0.14; Zn 66: -1.36 -2.08 -1.64; O 93: 2.92 0.12 0.63; O 86: -1.21 2.74 -0.44; O 157: -1.86 -0.70 2.38; In 27: -2.16 1.37 -1.76; O 106: 1.75 2.45 -0.86; O 160: -0.32 1.23 -3.01; O 166: 1.01 -1.78 2.56; In 13: 2.22 2.18 1.27; O 171: 2.34 -0.54 -2.38; O 115: -2.39 -0.60 -2.54; In 10: 1.85 1.47 -2.70; Ga 49: 0.41 3.67 -0.52; O 77: -2.75 -2.53 -0.06; Ga 48: -3.56 -1.04 0.55; Ga 57: -0.76 -2.00 3.11; O 159: 2.76 -2.62 -0.13; O 138: -0.01 -2.11 -3.25", "about_this_form": ["This form came from a search for H on metal, which usually isn't the lowest at this charge: in r²SCAN a hydroxyl beside a metal–metal bond is often lower."], "nuclei": [{"nucleus": "²H of atom 174", "is": "an H on metal", "neighbours_(and_how_many_O_each_metal_has)": "In at 1.85 Å (4 O), In at 2.09 Å (5 O); nearest O at 2.69 and 2.76 Å", "C_Q_MHz": {"r²SCAN": 0.049, "LAK": 0.051, "HSE06": 0.051}, "η": {"r²SCAN": 0.29, "LAK": 0.28, "HSE06": 0.29}}, {"nucleus": "¹⁷O of atom 117", "is": "the most changed O within 4 Å", "neighbours_(and_how_many_O_each_metal_has)": "In at 2.05 Å (5 O), In at 2.10 Å (6 O), In at 2.11 Å (5 O)", "from_the_defect_Å": 2.69, "in_the_perfect_film": "In at 2.07 Å (5 O), In at 2.18 Å (6 O), In at 2.26 Å (5 O), In at 2.36 Å (6 O)", "moved_from_there_Å": 0.84, "in_the_perfect_film_in_r²SCAN": {"C_Q_MHz": 2.83, "η": 0.87}, "C_Q_MHz": {"r²SCAN": 5.15, "LAK": 4.72, "HSE06": 5.41}, "η": {"r²SCAN": 0.71, "LAK": 0.73, "HSE06": 0.7}}, {"nucleus": "¹¹⁵In of atom 5", "is": "the nearest metal to an H on metal", "neighbours": "O at 2.13, 2.14, 2.14 and 2.15 Å; H at 1.85 Å; nearest metal In at 3.28 Å", "from_the_defect_Å": 1.85, "in_the_perfect_film": "O at 2.10, 2.11, 2.11, 2.14 and 2.26 Å; nearest metal In at 3.36 Å", "moved_from_there_Å": 0.24, "in_the_perfect_film_in_r²SCAN": {"C_Q_MHz": 256, "η": 0.42}, "C_Q_MHz": {"r²SCAN": 208, "LAK": 206, "HSE06": 217}, "η": {"r²SCAN": 0.48, "LAK": 0.48, "HSE06": 0.46}}], "other_atoms_within_4_Å": {"columns": "the atom (and its neighbours), its distance from the defect in Å, C_Q in MHz in the perfect film in r²SCAN, the same here in r²SCAN, LAK and HSE06, and η here in r²SCAN", "rows": ["In 19 (5 O and 1 H, was 5 O) 2.09 271 -352 -352 -372 0.42", "O 104 (In2Zn2) 2.76 -2.90 0.94 0.88 0.90 0.38", "O 110 (In2Ga) 2.83 4.84 4.30 3.97 4.52 0.65", "Zn 66 (5 O) 2.97 -18.5 20.7 21.1 20.8 0.87", "O 93 (In4) 2.99 2.22 2.57 2.38 2.71 0.20", "O 86 (In2GaZn) 3.03 3.25 3.58 3.39 3.70 0.62", "O 157 (In2Ga, was InGa2) 3.10 3.88 3.74 3.51 3.95 0.52", "In 27 (6 O) 3.11 193 196 195 205 0.85", "O 106 (In2Ga) 3.14 3.79 3.54 3.22 3.79 0.56", "O 160 (In4) 3.27 2.18 2.40 2.29 2.49 0.78", "O 166 (In2Ga, was In3Ga) 3.28 -3.15 3.79 3.50 4.03 0.56", "In 13 (6 O) 3.36 180 220 217 230 0.97", "O 171 (In3) 3.38 4.55 4.38 4.02 4.66 0.17", "O 115 (In3Zn) 3.54 -1.38 -1.31 -1.23 -1.34 0.89", "In 10 (6 O) 3.59 -181 -201 -198 -212 0.79", "Ga 49 (4 O) 3.73 -18.0 -7.8 -7.8 -8.1 0.71", "O 77 (Ga2Zn, was Ga2Zn2) 3.73 -3.96 -4.37 -4.12 -4.60 0.76", "Ga 48 (4 O, was 5 O) 3.75 15.3 22.2 22.6 22.9 0.30", "Ga 57 (4 O) 3.77 7.5 6.6 6.6 6.9 0.47", "O 159 (In3) 3.81 2.98 3.41 3.15 3.63 0.56", "O 138 (In3Zn) 3.87 2.41 2.57 2.42 2.69 0.44"]}, "run_times": ["r²SCAN ground state, with core levels and field gradients, in VASP, 2 runs (174 to 175 atoms): 583 to 624 s each on 16 vCPUs (AMD EPYC).", "LAK ground state, with core levels and field gradients, in VASP (175 atoms): 1,013 s on 16 vCPUs (Intel Xeon).", "HSE06 ground state, with core levels and field gradients, in VASP (175 atoms): 4,019 s on 16 vCPUs (AMD EPYC)."]}